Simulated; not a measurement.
{"material": "amorphous Ta₂O₅", "defect": "Pd in place of Ta", "method": "These results are calculated by density functional theory, in the hybrid HSE06 unless a key names another functional. The film is modelled by 6 periodic cells, with no surface, which were chosen from 8 for a low energy and a wide gap. First the learned potential PET-MAD-S 1.6 quenched them from the melt at about 70 K/ps, with springs to keep hot anions from pairing. r²SCAN then aged each by keeping whichever of over 100 local disturbances lowered it, and r²SCAN+rVV10 relaxed it to zero stress. Plain r²SCAN then relaxed its atoms once more. Each site is a random Ta atom of a cell. The film only relaxes about the defect, and isn't melted or annealed with it, so an impurity that was there during growth may be bonded otherwise. Our plane-wave PAW DFT code relaxed each charge at fixed volume and spin, first in r²SCAN (500 eV) from distorted starts and from the neighbouring charges' structures, and then in HSE06 (450 eV) from the best of those, at Γ. Spin–orbit coupling and zero-point motion are left out. Charged cells have Kumagai and Oba's correction, and vertical levels that of Gake et al., both in our own code, with the film's dielectric constants from perturbation theory in r²SCAN, at Γ in one to three of its cells.", "known_error": "In our tests, mostly on vacancies, H and main-group guests in oxides and nitrides, a site's thermodynamic level in HSE06 moved by 0.05 eV in VASP at the same structures (root mean square), by 0.2 in a cell four times as large, and by 0.2 with 60% more starts, which moved a mean of six sites by 0.1. Most hardly moved, and a few by 1 eV or more. Those starts moved HSE06's vertical levels by 0.4 eV, and formation energies in both HSE06 and r²SCAN by 0.2, apart from two sites in Si₃N₄. Where we compared them, HSE06's gaps of such cells lay from about 1.5 eV under measured ones (SiO₂ and AlN) to about 1 over (Nb₂O₅), so whether a level near an edge is in a real film's gap isn't settled.", "check_against_measurements": "In HSE06, eleven vertical levels in amorphous oxides were 0.9 eV from measured absorption, photoemission and detrapping energies (root mean square), which misses our bar of 0.6, though an absorption also has the attraction that these leave out. The error in a change was 1.2 eV, against 2.1 for predicting none. HSE06's thermodynamic levels in two silicate glasses failed against redox potentials in melts: under 80% of pairs were in order, and changes were worse than predicting none. A melt compensates each charge and these cells don't, and the errors follow the defect's charge, by about 1 eV for each unit.", "definitions": "A level is the Fermi level at which two relaxed charges are equal in energy, whatever barrier lies between them. A vertical level keeps the atoms of its first charge, and has no attraction between electron and hole. Each method's edges are its own highest filled and lowest empty levels of the same cell with nothing added. They can be tail states, and they and the film's own traps can lie on the miscoordinated atoms that a fast quench leaves. U is the level at which a charge gains an electron less that at which it loses one. It is given only at sites where every carrier is on or beside the defect, and the spin on the Pd changes in both steps with no bond between anions made or broken, so its mean needn't be the difference of the mean levels. A carrier counts as spread if under about half of it lies in a sphere of 15 atoms' volume. So small a cell can't hold a shallow, hydrogen-like state. A state with no unpaired electron is spin-restricted. Each method has its own state of each charge, which is the lowest that it found, except that one with a spread carrier has to be 0.7 eV lower to count, and one with a carrier trapped elsewhere 0.5 eV. Charges that weren't tried can be lower, as the film itself can trap further carriers. A bond is any contact within 0.45 Å of the covalent radii's sum that no third atom bridges at over 80°. Formation energies have the Fermi level at the method's own valence edge, and exchange atoms with fcc Pd and bcc Ta. They leave out what the glass itself gained, where undoing the defect shows a gain. If the Pd held all the change, its formal valence would be the charge plus 5. An atom's spin or share is that in its Voronoi cell.", "charges_tried": ["0", "−1", "−2", "−3", "−4"], "charges_left_out_as_too_large_for_the_cell": ["−5"], "site": "3 of 6", "place_angstrom": [1.44, 5.05, 4.26], "bonds_of_the_Ta_that_was_there_in_r2scan": "O at 1.82, O at 1.89, O at 1.89, O at 1.97, O at 2.06 Å", "the_host_cells_atoms_by_number_of_bonds_in_r2scan": {"O": {"2": 53, "3": 22}, "Ta": {"5": 11, "6": 16, "7": 3}}, "structure_before_relaxing_made_from_the_r2scan_host": {"lattice_angstrom": [[11.624, -0.407, 0.183], [-0.397, 11.579, -0.076], [0.184, -0.077, 10.814]], "positions_angstrom": {"O1": [2.91, 5.74, 5.23], "O2": [9.47, 3.87, 9.41], "O3": [9.46, 6.57, 5.04], "O4": [4.05, 11.35, 11.11], "O5": [1.87, 8.79, 4.01], "O6": [4.8, 4.68, 3.79], "O7": [8.58, 9.22, 6.25], "O8": [9.9, 10.97, 2.96], "O9": [0.18, 5.49, 5.6], "O10": [2.19, 9.93, 1.69], "O11": [-0.23, 8.32, 6.18], "O12": [9.39, 3.57, 1.46], "O13": [-0.16, 4.14, 3.32], "O14": [2.23, 11.22, 5.72], "O15": [3.24, 1.93, 1.43], "O16": [4.48, 6.99, 6.96], "O17": [4.44, 8.81, 9.88], "O18": [5.48, 8.97, 5.09], "O19": [1.56, 3.87, 1.14], "O20": [4.92, 6.21, 9.63], "O21": [5.24, 0.93, 8.6], "O22": [9.74, 9.31, 0.92], "O23": [8.48, 1.84, 3.33], "O24": [10.16, 2.31, 7.24], "O25": [7.59, 8.34, 3.46], "O26": [4.18, 1.59, 3.75], "O27": [10.09, -0.37, 7.92], "O28": [4.41, 3.44, 9.27], "O29": [1.49, 6.33, 2.96], "O30": [11.2, 1.51, 1.53], "O31": [-0.09, 6.08, 8.19], "O32": [5.13, 4.33, 6.66], "O33": [-0.27, 8.4, 2.58], "O34": [5.94, 2.55, 2.35], "O35": [7.23, 10.84, 2.43], "O36": [6.73, 3.68, 8.77], "O37": [1.76, 13.21, -1.05], "O38": [2.32, 7.27, 9.05], "O39": [6.88, 7.98, 7.79], "O40": [6.9, 8.16, 10.64], "O41": [7.65, 4.67, 3.51], "O42": [7.25, 4.02, 0.59], "O43": [9.58, 0.05, 10.85], "O44": [4.47, 10.83, 3.06], "O45": [11.07, 4.9, 0.4], "O46": [9.02, 6.4, 2.07], "O47": [0.69, 7.58, 11.17], "O48": [9.08, 4.74, 6.98], "O49": [2.39, 8.75, 6.8], "O50": [6.99, 10.84, 4.9], "O51": [8.37, 1.56, 9.04], "O52": [4.29, 4.05, 0.85], "O53": [3.9, 2.04, 6.41], "O54": [9.53, 7.35, 7.84], "O55": [-0.35, 10.74, 5.89], "O56": [5.95, 5.96, 11.87], "O57": [0.88, 0.93, 7.91], "O58": [3.18, -1.08, 8.9], "O59": [7.08, 11.04, 7.51], "O60": [3.07, 7.34, 1.13], "O61": [5.25, 8.53, 2.11], "O62": [0.72, -0.31, 0.19], "O63": [7.61, 5.75, 9.79], "O64": [0.04, 9.92, 8.49], "O65": [0.96, 2.04, 5.49], "O66": [4.92, 9.73, 7.63], "O67": [6.52, 6.42, 5.03], "O68": [2.02, 0.41, 3.39], "O69": [6.92, -0.78, 10.13], "O70": [1.96, 4.55, 9.61], "O71": [7.03, 2.34, 6.74], "O72": [9.84, 0.5, 5.37], "O73": [8.9, 9.35, 9.11], "O74": [9.72, 6.78, 10.38], "O75": [2.49, 3.43, 3.85], "Ta76": [10.29, 7.63, 1.27], "Ta77": [10.3, 11.22, 1.13], "Ta78": [0.98, 6.12, 9.67], "Ta79": [8.75, 0.09, 3.91], "Ta80": [5.81, 4.73, 10.26], "Ta81": [4.82, 5.68, 5.52], "Ta82": [10.14, 9.24, 7.38], "Ta83": [10.43, 6.03, 6.7], "Ta84": [1.26, 9.54, 5.57], "Ta85": [11.37, 3.35, 1.74], "Ta86": [9.15, 4.9, 10.83], "Ta87": [5.32, 2.56, 7.62], "Ta88": [5.12, -0.74, 9.55], "Ta89": [1.64, 8.18, 2.1], "Ta90": [2.95, 3.08, 10.59], "Ta91": [7.98, 7.63, 9.27], "Ta92": [4.91, 7.6, 0.51], "Ta93": [6.03, 9.7, 3.36], "Ta94": [8.53, -0.27, 9.2], "Ta95": [7.65, 3.27, 2.39], "Ta96": [1.54, -0.26, 9.19], "Ta97": [6.67, 9.5, 6.53], "Ta98": [4.18, 3.25, 2.73], "Ta99": [2.67, 1.37, 5.02], "Ta100": [3.47, 0.06, 2.2], "Ta101": [11.16, 0.83, 6.7], "Ta102": [8.04, 6.6, 3.88], "Ta103": [8.47, 3.08, 7.84], "Ta104": [3.69, 8.22, 8.07], "Pd105": [1.44, 5.05, 4.26]}}, "gap_in_hse06_ev": 4.79, "gap_in_r2scan_ev": 3.71, "levels": [{"charges": "0/−1", "above_valence_edge_in_hse06_ev": 1.84, "below_conduction_edge_in_hse06_ev": 2.95, "above_valence_edge_in_r2scan_ev": 0.59}, {"charges": "−1/−2", "above_valence_edge_in_hse06_ev": 1.47, "below_conduction_edge_in_hse06_ev": 3.32, "above_valence_edge_in_r2scan_ev": 1.0}, {"charges": "−2/−3", "above_valence_edge_in_hse06_ev": 2.24, "below_conduction_edge_in_hse06_ev": 2.55, "above_valence_edge_in_r2scan_ev": 1.67}, {"charges": "−3/−4", "above_valence_edge_in_hse06_ev": 4.7, "below_conduction_edge_in_hse06_ev": 0.1, "above_valence_edge_in_r2scan_ev": 3.86}, {"charges": "0/−2", "above_valence_edge_in_hse06_ev": 1.66, "below_conduction_edge_in_hse06_ev": 3.14, "above_valence_edge_in_r2scan_ev": 0.8}], "vertical_levels": [{"from_charge": "0", "to_charge": "−1", "above_valence_edge_in_hse06_ev": 3.5, "below_conduction_edge_in_hse06_ev": 1.3}, {"from_charge": "−1", "to_charge": "−2", "above_valence_edge_in_hse06_ev": 2.39, "below_conduction_edge_in_hse06_ev": 2.41}, {"from_charge": "−2", "to_charge": "−1", "above_valence_edge_in_hse06_ev": 0.64, "below_conduction_edge_in_hse06_ev": 4.15}, {"from_charge": "−2", "to_charge": "−3", "above_valence_edge_in_hse06_ev": 3.7, "below_conduction_edge_in_hse06_ev": 1.09}, {"from_charge": "−3", "to_charge": "−2", "above_valence_edge_in_hse06_ev": 1.1, "below_conduction_edge_in_hse06_ev": 3.69}, {"from_charge": "−4", "to_charge": "−3", "above_valence_edge_in_hse06_ev": 3.57, "below_conduction_edge_in_hse06_ev": 1.22}], "u_by_charge_in_hse06_ev": {"−2": 0.77, "−3": 2.46}, "states_in_hse06": [{"charge": "0", "unpaired_electrons": 1, "carriers": "on or beside the defect", "lowest_of_the_charges_tried_at_fermi_levels": "below 1.66 eV", "formation_energy_in_r2scan_ev": 11.44, "bonds_of_the_added_Pd": "O at 1.90, O at 1.97, O at 1.98, O at 2.00 Å", "new_bonds_between_anions": ["O1–O29 at 1.32 Å"], "atoms_with_most_spin": [{"atom": "O29", "spin": 0.49, "from_the_added_atom_angstrom": 2.7, "bonds": "O at 1.32, Ta at 2.17 Å"}, {"atom": "O1", "spin": 0.41, "from_the_added_atom_angstrom": 2.0, "bonds": "O at 1.32, Pd at 1.97, Ta at 2.27 Å"}], "other_minima": [{"uncorrected_energy_over_this_in_hse06_ev": 1.12, "unpaired_electrons": 3}, {"uncorrected_energy_over_this_in_hse06_ev": 1.11, "unpaired_electrons": 1}, {"uncorrected_energy_over_this_in_hse06_ev": 1.15, "unpaired_electrons": 3}, {"uncorrected_energy_over_this_in_hse06_ev": 1.16, "unpaired_electrons": 1}], "unpaired_electrons_tried_in_either_method": [1, 3, 5], "starts": {"HSE06": 6, "r²SCAN": 25}, "largest_force_ev_per_angstrom": 0.016, "relaxed_positions_of_atoms_that_moved_over_0.15_angstrom": {"O1": [2.72, 5.42, 5.38], "O3": [9.37, 6.75, 5.0], "O5": [1.89, 8.89, 4.38], "O6": [4.69, 4.73, 3.68], "O9": [-0.06, 5.67, 5.28], "O10": [2.05, 10.01, 1.73], "O13": [-0.23, 3.87, 3.29], "O14": [2.19, 11.25, 5.88], "O16": [4.56, 6.83, 6.86], "O17": [4.27, 8.75, 9.99], "O22": [10.17, 9.18, 1.22], "O26": [4.26, 1.48, 3.67], "O29": [3.09, 6.49, 4.71], "O30": [11.25, 1.49, 1.35], "O31": [-0.12, 6.0, 7.99], "O32": [5.28, 4.25, 6.48], "O33": [0.27, 7.66, 2.36], "O38": [2.46, 6.85, 8.92], "O43": [9.52, -0.15, 10.95], "O44": [4.38, 10.66, 3.12], "O46": [9.18, 6.38, 2.06], "O47": [0.57, 7.65, 10.5], "O49": [2.54, 8.66, 7.08], "O57": [0.79, 1.1, 7.99], "O58": [3.25, -0.81, 8.86], "O60": [3.16, 7.36, 1.58], "O62": [0.65, -0.34, 0.01], "O64": [0.35, 9.96, 8.11], "O66": [4.98, 9.59, 7.79], "O70": [1.75, 4.31, 9.56], "O75": [2.57, 3.15, 3.9], "Ta76": [10.59, 7.43, 1.11], "Ta78": [0.91, 6.01, 9.48], "Ta81": [4.98, 5.65, 5.39], "Ta83": [10.41, 6.06, 6.55], "Ta84": [1.28, 9.61, 6.05], "Ta89": [1.96, 8.4, 2.55], "Ta102": [8.12, 6.66, 3.72], "Ta104": [3.88, 7.91, 8.19], "Pd105": [1.23, 4.52, 4.46]}}, {"charge": "−1", "unpaired_electrons": 2, "carriers": "on or beside the defect", "formation_energy_in_r2scan_ev": 12.03, "correction_included_in_hse06_ev": 0.1, "bonds_of_the_added_Pd": "O at 1.77, O at 1.92, O at 1.94, O at 1.98 Å", "atoms_with_most_spin": [{"atom": "O1", "spin": 1.01, "from_the_added_atom_angstrom": 1.8, "bonds": "Pd at 1.77, Ta at 2.29 Å"}, {"atom": "Pd105", "spin": 0.74}], "other_minima": [{"uncorrected_energy_over_this_in_hse06_ev": 0.8, "unpaired_electrons": 2}], "unpaired_electrons_tried_in_either_method": [0, 2, 4], "starts": {"HSE06": 2, "r²SCAN": 20}, "largest_force_ev_per_angstrom": 0.027, "relaxed_positions_of_atoms_that_moved_over_0.15_angstrom": {"O1": [2.57, 5.1, 5.57], "O3": [9.26, 6.72, 5.13], "O5": [1.55, 8.93, 4.3], "O6": [4.55, 4.64, 3.64], "O8": [10.04, 11.14, 3.05], "O9": [-0.08, 5.62, 5.37], "O10": [2.6, 9.7, 2.01], "O11": [-0.33, 8.32, 6.34], "O13": [-0.13, 3.98, 3.31], "O16": [4.51, 6.93, 6.76], "O22": [10.41, 9.12, 1.38], "O25": [7.59, 8.25, 3.28], "O28": [4.34, 3.6, 9.11], "O29": [3.45, 7.03, 4.03], "O30": [11.27, 1.5, 1.4], "O31": [-0.13, 5.98, 8.04], "O32": [5.06, 4.39, 6.37], "O33": [0.61, 7.42, 2.33], "O35": [7.45, 10.72, 2.45], "O38": [2.49, 6.84, 8.83], "O43": [9.69, -0.23, 10.94], "O44": [4.77, 10.92, 2.95], "O46": [9.36, 6.32, 2.23], "O47": [0.59, 7.63, 10.47], "O49": [2.46, 8.69, 7.04], "O52": [4.34, 3.96, 0.72], "O55": [-0.43, 10.76, 6.02], "O57": [0.74, 1.05, 8.06], "O58": [3.2, -0.88, 8.84], "O60": [3.12, 7.12, 1.17], "O62": [0.89, -0.29, 0.24], "O65": [0.93, 1.86, 5.51], "O67": [6.4, 6.38, 4.71], "O68": [2.15, 0.27, 3.37], "O70": [1.76, 4.3, 9.56], "O74": [9.6, 6.83, 10.61], "O75": [2.45, 3.1, 3.85], "Ta76": [10.79, 7.34, 1.25], "Ta77": [10.46, 11.14, 1.23], "Ta78": [0.97, 6.02, 9.48], "Ta81": [4.68, 5.88, 5.12], "Ta82": [10.06, 9.23, 7.53], "Ta84": [1.22, 9.58, 5.94], "Ta87": [5.27, 2.81, 7.42], "Ta88": [5.09, -0.58, 9.37], "Ta89": [2.4, 7.97, 2.71], "Ta98": [4.08, 3.11, 2.64], "Ta100": [3.63, -0.03, 2.16], "Ta102": [8.11, 6.56, 3.74], "Ta104": [3.85, 7.99, 8.11], "Pd105": [1.24, 4.46, 4.6]}}, {"charge": "−2", "unpaired_electrons": 1, "carriers": "on or beside the defect", "lowest_of_the_charges_tried_at_fermi_levels": "above 1.66 eV and below 2.24 eV", "formation_energy_in_r2scan_ev": 13.03, "correction_included_in_hse06_ev": 0.38, "bonds_of_the_added_Pd": "O at 1.85, O at 1.94, O at 2.00, O at 2.00 Å", "atoms_with_most_spin": [{"atom": "O1", "spin": 0.63, "from_the_added_atom_angstrom": 1.9, "bonds": "Pd at 1.85, Ta at 2.08 Å"}, {"atom": "Pd105", "spin": 0.3}], "unpaired_electrons_tried_in_either_method": [1, 3], "starts": {"HSE06": 1, "r²SCAN": 15}, "largest_force_ev_per_angstrom": 0.025, "relaxed_positions_of_atoms_that_moved_over_0.15_angstrom": {"O1": [2.64, 5.21, 5.59], "O3": [9.24, 6.69, 5.13], "O5": [1.54, 8.95, 4.3], "O6": [4.63, 4.65, 3.59], "O8": [10.05, 11.1, 3.07], "O9": [-0.02, 5.67, 5.39], "O10": [2.61, 9.71, 2.01], "O11": [-0.33, 8.33, 6.33], "O13": [-0.18, 3.98, 3.3], "O16": [4.56, 6.96, 6.77], "O22": [10.39, 9.1, 1.4], "O25": [7.59, 8.23, 3.28], "O26": [4.28, 1.46, 3.68], "O28": [4.34, 3.59, 9.13], "O29": [3.46, 7.07, 4.0], "O31": [-0.15, 6.0, 8.08], "O32": [5.05, 4.37, 6.39], "O33": [0.59, 7.41, 2.35], "O35": [7.47, 10.7, 2.45], "O38": [2.48, 6.87, 8.83], "O43": [9.68, -0.23, 10.96], "O44": [4.79, 10.91, 2.94], "O46": [9.3, 6.29, 2.2], "O47": [0.57, 7.63, 10.5], "O49": [2.47, 8.7, 7.02], "O57": [0.75, 1.05, 8.06], "O58": [3.2, -0.87, 8.84], "O60": [3.11, 7.13, 1.16], "O62": [0.87, -0.32, 0.23], "O65": [0.94, 1.85, 5.49], "O67": [6.36, 6.35, 4.72], "O68": [2.18, 0.27, 3.37], "O70": [1.77, 4.32, 9.59], "O74": [9.59, 6.84, 10.6], "O75": [2.52, 3.09, 3.86], "Ta76": [10.76, 7.32, 1.28], "Ta77": [10.46, 11.12, 1.24], "Ta78": [0.97, 6.04, 9.49], "Ta81": [4.58, 5.84, 5.13], "Ta82": [10.06, 9.23, 7.52], "Ta84": [1.22, 9.59, 5.93], "Ta87": [5.28, 2.81, 7.43], "Ta88": [5.1, -0.6, 9.39], "Ta89": [2.38, 7.98, 2.7], "Ta93": [6.17, 9.64, 3.35], "Ta98": [4.1, 3.11, 2.66], "Ta100": [3.66, -0.03, 2.17], "Ta104": [3.85, 7.99, 8.09], "Pd105": [1.28, 4.49, 4.57]}}, {"charge": "−3", "unpaired_electrons": 0, "carriers": "on or beside the defect", "lowest_of_the_charges_tried_at_fermi_levels": "above 2.24 eV and below 4.70 eV", "formation_energy_in_r2scan_ev": 14.7, "correction_included_in_hse06_ev": 0.77, "bonds_of_the_added_Pd": "O at 1.94, O at 1.95, O at 2.00, O at 2.02 Å", "unpaired_electrons_tried_in_either_method": [0, 2], "starts": {"HSE06": 1, "r²SCAN": 13}, "largest_force_ev_per_angstrom": 0.039, "relaxed_positions_of_atoms_that_moved_over_0.15_angstrom": {"O1": [2.73, 5.14, 5.6], "O3": [9.21, 6.67, 5.12], "O5": [1.48, 8.99, 4.24], "O6": [4.63, 4.66, 3.61], "O8": [10.07, 11.09, 3.1], "O9": [-0.03, 5.69, 5.35], "O10": [2.62, 9.74, 2.0], "O11": [-0.34, 8.35, 6.3], "O13": [-0.24, 3.95, 3.27], "O16": [4.55, 6.98, 6.78], "O22": [10.36, 9.07, 1.43], "O25": [7.58, 8.22, 3.22], "O26": [4.3, 1.49, 3.7], "O28": [4.36, 3.58, 9.15], "O29": [3.46, 7.15, 3.95], "O31": [-0.15, 6.01, 8.05], "O32": [5.16, 4.38, 6.45], "O33": [0.56, 7.4, 2.35], "O35": [7.49, 10.71, 2.45], "O38": [2.46, 6.91, 8.83], "O43": [9.67, -0.27, 10.96], "O44": [4.81, 10.93, 2.95], "O46": [9.25, 6.24, 2.12], "O47": [0.54, 7.63, 10.5], "O49": [2.45, 8.71, 6.96], "O51": [8.45, 1.59, 9.2], "O57": [0.77, 1.04, 8.06], "O58": [3.2, -0.9, 8.85], "O60": [3.1, 7.17, 1.13], "O64": [0.15, 9.97, 8.39], "O65": [0.95, 1.86, 5.51], "O67": [6.35, 6.35, 4.73], "O68": [2.2, 0.28, 3.39], "O70": [1.79, 4.34, 9.59], "O72": [9.76, 0.59, 5.47], "O74": [9.59, 6.85, 10.56], "O75": [2.5, 3.09, 3.84], "Ta76": [10.73, 7.28, 1.3], "Ta77": [10.44, 11.09, 1.25], "Ta78": [0.95, 6.05, 9.48], "Ta81": [4.37, 5.79, 5.2], "Ta82": [10.06, 9.24, 7.51], "Ta84": [1.2, 9.63, 5.89], "Ta87": [5.32, 2.83, 7.44], "Ta88": [5.11, -0.6, 9.4], "Ta89": [2.37, 8.0, 2.69], "Ta93": [6.19, 9.63, 3.33], "Ta98": [4.1, 3.14, 2.67], "Ta100": [3.68, -0.01, 2.19], "Ta102": [7.93, 6.5, 3.82], "Ta104": [3.81, 8.04, 8.07], "Pd105": [1.24, 4.5, 4.52]}}, {"charge": "−4", "unpaired_electrons": 1, "carriers": "on or beside the defect", "lowest_of_the_charges_tried_at_fermi_levels": "above 4.70 eV", "formation_energy_in_r2scan_ev": 18.56, "correction_included_in_hse06_ev": 1.34, "bonds_of_the_added_Pd": "O at 2.03, O at 2.12, O at 2.12, O at 2.18 Å", "atoms_with_most_spin": [{"atom": "Pd105", "spin": 0.71}], "unpaired_electrons_tried_in_either_method": [1, 3], "starts": {"HSE06": 1, "r²SCAN": 13}, "largest_force_ev_per_angstrom": 0.044, "relaxed_positions_of_atoms_that_moved_over_0.15_angstrom": {"O1": [2.8, 5.15, 5.77], "O3": [9.19, 6.71, 5.12], "O5": [1.45, 8.97, 4.23], "O6": [4.64, 4.62, 3.64], "O8": [10.1, 11.06, 3.11], "O9": [-0.08, 5.8, 5.34], "O10": [2.64, 9.7, 2.02], "O11": [-0.35, 8.37, 6.35], "O12": [9.36, 3.42, 1.27], "O13": [-0.42, 3.96, 3.19], "O16": [4.59, 6.99, 6.79], "O18": [5.63, 8.98, 5.06], "O22": [10.34, 9.05, 1.43], "O25": [7.59, 8.18, 3.18], "O26": [4.36, 1.42, 3.71], "O28": [4.35, 3.57, 9.16], "O29": [3.44, 7.13, 3.96], "O30": [11.24, 1.4, 1.41], "O31": [-0.17, 5.99, 8.06], "O32": [5.21, 4.36, 6.46], "O33": [0.55, 7.39, 2.33], "O35": [7.54, 10.68, 2.45], "O38": [2.45, 6.9, 8.81], "O41": [7.72, 4.52, 3.47], "O43": [9.67, -0.28, 10.97], "O44": [4.86, 10.89, 2.9], "O46": [9.25, 6.19, 2.09], "O47": [0.53, 7.62, 10.49], "O49": [2.44, 8.7, 6.94], "O51": [8.46, 1.6, 9.22], "O54": [9.46, 7.39, 7.97], "O55": [-0.43, 10.79, 6.03], "O57": [0.77, 1.03, 8.08], "O58": [3.18, -0.92, 8.84], "O60": [3.08, 7.14, 1.13], "O62": [0.85, -0.39, 0.26], "O65": [0.97, 1.82, 5.52], "O67": [6.39, 6.34, 4.77], "O68": [2.23, 0.25, 3.38], "O70": [1.79, 4.33, 9.6], "O72": [9.78, 0.58, 5.48], "O74": [9.56, 6.86, 10.55], "O75": [2.55, 3.0, 3.82], "Ta76": [10.72, 7.26, 1.29], "Ta77": [10.44, 11.07, 1.26], "Ta78": [0.94, 6.04, 9.47], "Ta81": [4.35, 5.78, 5.21], "Ta82": [10.06, 9.25, 7.54], "Ta84": [1.19, 9.61, 5.88], "Ta87": [5.32, 2.83, 7.45], "Ta88": [5.1, -0.62, 9.4], "Ta89": [2.35, 7.97, 2.69], "Ta93": [6.22, 9.6, 3.32], "Ta98": [4.11, 3.09, 2.7], "Ta100": [3.7, -0.04, 2.19], "Ta102": [7.93, 6.47, 3.83], "Ta104": [3.81, 8.02, 8.06], "Pd105": [1.24, 4.52, 4.48]}}]}